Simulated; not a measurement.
{"formula": "YGe2", "space_group": "Cmcm", "property": "relaxed structure and formation energy", "method": {"name": "r²SCAN", "program": "dft", "known_error": "On alloys and other crystals with few anions or none in our tests, it missed measured formation enthalpies by 0.05 eV per atom and volumes by 1.5% on average. Its competing phases and elements may have used one too. Put on one zero, their energies agreed within 0.13 meV per atom in nine of ten, but about one magnetic run in fifty ended in another state."}, "notes": ["A learned potential took the relaxation's first steps, and DFT finished it. No distortion of lower symmetry was looked for, except any that an order of spins or orbitals brings, so the crystal may be unstable against one.", "The hull is built from a list of measured and predicted phases of these elements, in the same method. Most of those were relaxed by a learned potential and then loosely by DFT, which in a few left the potential's cell as it was.", "In our tests the cohesive energies of 22 transition metals missed by 0.4 eV per atom on average, and a compound carries its elements' errors in proportion.", "The states at the Fermi level are averaged over about 0.1 eV.", "A label such as Ge1 counts that element's sites, in the structure's order.", "The formation energy is relative to hcp Y (ferromagnetic in r²SCAN, unlike the real metal; the moments lower it by about 40 meV per atom) and diamond Ge."], "values": {"formation_energy_eV_per_atom": -0.655, "energy_above_hull_meV_per_atom": 33, "cohesive_energy_eV_per_atom": 4.61, "band_gap_eV": 0.0, "states_at_fermi_level_per_eV_per_atom": 0.43, "unenhanced_sommerfeld_coefficient_mJ_per_K2_per_mol_of_atoms": 1.0, "density_g_per_cm3": 6.03, "volume_Å3_per_atom": 21.49, "magnetic_order": "none", "dimensions_of_bonding": 3, "is_polar": false, "nearest_neighbours_Å": {"Ge–Ge": 2.5, "Y–Ge": 2.95}, "neighbours": {"Y": "10 Ge at 2.95 to 3.25 Å", "Ge1": "2 Ge at 2.50 Å (102° apart) and 6 Y (4 at 2.95 and 2 at 3.25 Å)", "Ge2": "4 Ge at 2.79 Å and 4 Y (2 at 3.05 and 2 at 3.13 Å)"}, "shortest_distances_of_other_pairs_Å": {"Y–Y": 3.88}, "lowest_mixture_of_other_formulas": [{"formula": "Y3Ge5", "space_group": "Fdd2", "share_of_atoms": 0.889, "formation_energy_eV_per_atom": -0.774, "structure_is_from": "the Materials Project"}, {"formula": "Ge", "share_of_atoms": 0.111}], "energy_above_that_mixture_meV_per_atom": 33}, "measured": ["Measured on Ge2Y (Cc (tetragonal), I41/amd): band gap 0 eV (a metal, no gap).", "Measured on Ge2Y (phase not stated): band gap 0 eV (a metal, no gap)."], "structure": {"cell": {"a": 3.992, "b": 16.644, "c": 3.881}, "sites": [["Y", "4c", 0, 0.1068, 0.25], ["Ge", "4c", 0, 0.4526, 0.25], ["Ge", "4c", 0, 0.7455, 0.25]], "relaxed_in": "r²SCAN", "before_relaxation": {"source": "a guess, made by putting other elements into another crystal's structure, and relaxing or resizing it with learned potentials", "space_group": "Cmcm", "cell": {"a": 4.005, "b": 16.504, "c": 3.899}, "sites": [["Y", "4c", 0, 0.1074, 0.25], ["Ge", "4c", 0, 0.452, 0.25], ["Ge", "4c", 0, 0.7478, 0.25]]}}, "notes_on_the_results": {"notes": ["Learned potentials relaxed some other structures of this formula and put them higher, and DFT didn't calculate them. The nearest is in space group I4_1/amd, and is estimated to lie about 90 meV per atom higher.", "The relaxed crystal is itself among the listed phases, one built by analogy with a form of TmGe₂.", "No lower state came from starting with parallel spins."]}, "run_times": {"relaxation_and_ground_state": ["The learned potential PET-MAD, first guess at the structure, which DFT may not use (6 atoms): 9 s on 4 vCPUs (Intel Xeon).", "r²SCAN single point, 5 runs (6 atoms): from 7 s (270 k-points, light settings) to 17 s (720 k-points) on 4 vCPUs (AMD EPYC), summing to 65 s.", "r²SCAN relaxation (6 atoms, 270 k-points, 6 steps): 19 s on 4 vCPUs (AMD EPYC).", "r²SCAN single point with band energies (6 atoms, 360 k-points, bands at 286 k-points): 10 s on 16 vCPUs (AMD EPYC).", "Together these used 8.9 vCPU-minutes."]}}